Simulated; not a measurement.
{"formula": "CuNb13O33", "space_group": "C2/m", "property": "point defect", "of": {"defect": "Mg on Cu's site"}, "method": {"name": "r²SCAN supercell at one k-point, searched from several starting structures in PBEsol, relaxed in VASP, given its energies by single points in our DFT code, corrected for its size, and set against HSE06's band edges", "program": "VASP 6.6.1 for the supercells' structures, with our DFT code for their energies, our DFT code for the band edges and the permittivity, and pydefect 0.10.1 for the correction", "known_error": "Twenty donors' levels were 0.15 eV from measured ones on average, but the seven deeper than 0.1 eV were 0.4 off and the worst 1.4; formation energies were 0.5 eV off for Schottky and Frenkel pairs, nearly all in halides, and a like calculation of neutral oxygen vacancies was 0.8 eV off. All those tests but the oxygen vacancies' had VASP's energies for the supercells, and not our DFT code's. The cells weren't relaxed again in our DFT code, which would usually change the energies only slightly."}, "notes": ["O₂ is taken as no richer than at 1000 K and 1 bar, and all else is at 0 K.", "Only the nearest neighbours are listed, so longer bonds may be left out.", "The remaining notes are on the crystal's structure and ground state.", "r²SCAN binds monovalent Cu in oxides too weakly against divalent Cu and the metal, by about 0.1 eV for each Cu atom in our test against measurement. So it makes Cu₂O unstable against CuO and Cu, though the real one is stable.", "r²SCAN puts Cu's and Ag's filled d levels too high, so such a compound's gap is typically 0.8 to 1.5 eV too narrow, and can close."], "caution": "Some of these results are doubtful; see the notes after them.", "structure": {"cell": {"a": 22.619, "b": 3.811, "c": 15.502, "beta": 91.55}, "sites": [["Cu", "2a", 0, 0, 0], ["Nb", "2c", 0, 0, 0.5], ["Nb", "4i", 0.0694, 0, 0.7285], ["Nb", "4i", 0.088, 0, 0.1805], ["Nb", "4i", 0.1389, 0, 0.9665], ["Nb", "4i", 0.156, 0, 0.4082], ["Nb", "4i", 0.2242, 0, 0.6384], ["Nb", "4i", 0.2927, 0, 0.8726], ["O", "2d", 0, 0.5, 0.5], ["O", "4i", 0.0125, 0, 0.2116], ["O", "4i", 0.0345, 0, 0.6198], ["O", "4i", 0.0731, 0, 0.0486], ["O", "4i", 0.0825, 0, 0.4531], ["O", "4i", 0.102, 0, 0.8649], ["O", "4i", 0.129, 0, 0.2896], ["O", "4i", 0.1526, 0, 0.6931], ["O", "4i", 0.1821, 0, 0.113], ["O", "4i", 0.1959, 0, 0.5267], ["O", "4i", 0.2235, 0, 0.9307], ["O", "4i", 0.2512, 0, 0.3624], ["O", "4i", 0.2664, 0, 0.7637], ["O", "4i", 0.3201, 0, 0.5989], ["O", "4i", 0.3456, 0, 0.0028], ["O", "4i", 0.3884, 0, 0.8336], ["O", "4i", 0.4294, 0, 0.2536]], "relaxed_in": "r²SCAN", "starting_structure": "a measured one from the Crystallography Open Database"}, "values": {"host_band_gap_eV": 1.97, "stable_charges": [1, 0], "further_charges_may_be_stable": true, "transition_levels": [{"charges": "+1/0", "above_valence_band_eV": 1.97, "below_conduction_band_eV": 0.0, "kind": "shallow donor"}], "formation_energy_with_fermi_level_at_valence_band_top_eV": {"+1": 0.26, "0": 2.23}, "formation_energy_with_fermi_level_in_mid_gap_eV": 1.24, "growth_for_these_energies": {"favours_the_defect": "most", "chemical_potentials_from_elements_at_0_K_eV": {"Mg": -5.17, "Cu": 0.0}, "in_equilibrium_with": ["solid CuO from the Materials Project", "solid Nb₂O₅ from the Materials Project", "solid MgNb₂O₆ from the Materials Project"]}}, "ground_state": {"method": "r²SCAN", "program": "our DFT code", "energy_above_hull_meV_per_atom": 3, "magnetic_order": "none"}, "notes_on_the_results": {"notes": ["By its imaginary polar vibration the perfect crystal would distort at 0 K, and these numbers are for the undistorted form.", "Charges from +1 to −1 were calculated, in a supercell of 141 atoms whose images lie 11.4 Å apart. There, at one mean-value k-point, away from Γ, VASP relaxed seven defect structures with PBEsol, and then, with r²SCAN, the best at each charge that the defect held. A relaxation stops, often at its first step in the second functional, once it is predicted to gain under 4 meV more in the first or 8 meV in the second, and that gain is counted. One that runs out of steps may have up to 50 meV left. The size correction (after Kumagai and Oba) uses a static permittivity taken as 42 to over 200 by axis. In our DFT code's perturbation theory with r²SCAN a polar vibration is imaginary, at 131i cm⁻¹, so the crystal has no static permittivity of its own, and that vibration is taken as real and very soft.", "Aligned by the mean electrostatic potential, HSE06's valence-band top lies 0.67 eV below r²SCAN's, and its conduction-band bottom 0.26 eV above r²SCAN's, whose gap is 1.04 eV with the supercell's settings. Unless it is said below, a deep level stays put while those edges move, so its depth changes by that edge's shift.", "The formation energies and levels are from single points in our DFT code with r²SCAN, at the same k-point, on the structures that VASP relaxed: the perfect cell's and the defect's at a charge of +1. The elements' energies are our DFT code's too, as the chemical potentials are. The structures, the spins, the orbitals that decide which states count and the band masses are VASP's. So are r²SCAN's own gap and band edges above.", "The level (+1/0) is shallow: no deeper state of its electron was found by a search that began in PBEsol, and a hydrogen-like model with a calculated band mass of 0.83 free-electron masses binds it by under 0.01 eV.", "At a charge of +1, it has 4 O at 1.92 to 2.04 Å, where Cu had 2 O at 1.80 Å, and lies 1.1 Å off the site.", "These energies put the crystal 3 meV per atom above its competing phases of other formulas, which is within the functional's error, so it is taken as level with them, which narrows the chemical potentials' range or fixes them.", "At a charge of −1 the extra electrons spread widely from each of the search's usual starting structures that settled in PBEsol, whose conduction band lies too low. So two distorted starting structures were relaxed again at a k-point where that band lies 0.26 eV higher. None gave a settled structure with those electrons localised in the gap. A DX centre isn't ruled out."]}, "run_times": {"this_property": ["Our DFT code, r²SCAN single point (47 atoms, 20 k-points): 11 s on 16 vCPUs (AMD EPYC).", "Our DFT code, HSE06 single point with band energies (47 atoms, 20 k-points, bands at 3 k-points): 8.5 min on 32 vCPUs (Intel Xeon).", "Our DFT code, r²SCAN single point with band energies (47 atoms, 40 k-points, bands at 4 k-points): 11 s on 16 vCPUs (AMD EPYC).", "Our DFT code, r²SCAN DFPT Γ-point phonons, permittivity and Born charges with their ground state (47 atoms, 40 k-points, further k-points of its own for the field's response): 9.4 min on 16 vCPUs (AMD EPYC).", "pydefect, finite-size charge corrections, 9 runs: 3 to 4 s each on 4 vCPUs (AMD EPYC), summing to 32 s.", "Our DFT code, r²SCAN single point, 2 runs (141 atoms, 1 k-point): 2.4 min and 2.7 min (charged cell) on 4 vCPUs (Intel Xeon).", "Its runs, timed or not, include those on the perfect crystal, and any on an element, but not those behind its hull of competing phases."]}}